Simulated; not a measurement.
{"formula": "Ce3Nd5N8", "space_group": "R-3m", "property": "orbital make-up of the electronic states", "method": {"name": "r²SCAN, with Löwdin's projections of the states", "program": "our DFT code", "known_error": "In our tests on 61 crystals, our DFT code and VASP agreed within 0.05 eV on a centre and 1 point on a share nine times in ten, but another choice of orbitals often changes a share by 10 to 60% of itself, and typically moves a centre by 0.1 eV, or by 0.3 for an early metal's d and 0.7 for a metal's p."}, "notes": ["Our DFT code projects the states on free atoms' orbitals, made orthogonal by Löwdin's method, and our own script averages over energy, so counts and shares are approximate.", "A shell's centre is the mean energy of the middle 80% of its filled states, over all its element's atoms, and its marks are the means around their 10% and 90% points. Its count includes its share of the bonds, so a formally empty shell has one too.", "What a shell has below the lowest energy that is counted, as in the 2s bands of N, O and F, is left out, so its count can be short.", "Energies are from the Fermi level, and states are counted down to −12 eV. A shell may have gaps between its marks, so its centre is a mean and needn't be a level. Weight in a distant band can pull a mark far out, and the centre too.", "Densities of states are of both spins, and are converged to about 5%, except beside narrow peaks and in dips. Those at the Fermi level are averaged over about 0.1 eV, so beside a steep edge they take in its tail.", "The rest of the states lies in shells that aren't named, such as most elements' outer s, or in no orbital, as between the atoms. Most metals' empty p shells aren't projected on, so their neighbours' counts and shares take in part of that weight.", "The d shells of Ce and Nd are wide enough to take in part of the neighbours' states, so their weight in the filled states and at the Fermi level can be too high.", "These states are calculated without spin–orbit coupling, which would split Ce 4f.", "The remaining notes are on the crystal's structure and ground state.", "Nd is calculated as trivalent, with its 4f electrons held in the core, so their moment and levels are left out. Its PAW file is pslibrary's, regenerated with an added f projector that was set by agreement with VASP.", "r²SCAN leaves the 4f electron of trivalent Ce at the Fermi level, which can make an insulator a metal. A partly filled 4f shell has several states in r²SCAN, and a calculation can end in one that is up to 0.1 eV per atom above the lowest.", "r²SCAN can give a metal moments that are too large, or that the real one lacks, and can choose the wrong order."], "caution": "The crystal's structure or ground state is in some doubt; see the notes after the results.", "structure": {"cell": {"a": 7.237, "c": 17.736}, "sites": [["Ce", "9d", 0.5, 0, 0.5], ["Nd", "3a", 0, 0, 0], ["Nd", "3b", 0, 0, 0.5], ["Nd", "9e", 0.5, 0, 0], ["N", "6c", 0, 0, 0.2468], ["N", "18h", 0.1639, 0.8361, 0.086]], "relaxed_in": "r²SCAN", "starting_structure": "a calculated one from the Alexandria database"}, "values": {"filled_shells": {"Ce 5d": {"electrons_per_atom": 1.6, "centre_eV": -2.84, "lower_mark_eV": -3.9, "upper_mark_eV": -1.3}, "Ce 4f": {"electrons_per_atom": 1.0, "centre_eV": -1.08, "lower_mark_eV": -2.9, "upper_mark_eV": -0.1}, "Nd 5d": {"electrons_per_atom": 1.5, "centre_eV": -2.67, "lower_mark_eV": -3.8, "upper_mark_eV": -1.0}, "N 2p": {"electrons_per_atom": 4.0, "centre_eV": -2.66, "lower_mark_eV": -3.7, "upper_mark_eV": -1.8}}, "states_at_the_fermi_level_per_eV_per_atom": 0.49, "mean_states_per_eV_per_atom_in_ranges_from_the_fermi_level": {"−1.5 to 0 eV": 0.14, "−0.3 to 0 eV": 0.45, "0 to 0.3 eV": 0.47, "0 to 1.5 eV": 1.55}, "shares_at_the_fermi_level_percent": {"Ce 4f": 70, "Nd 5d": 17, "Ce 5d": 7, "N 2p": 4, "the rest": 1}, "states_at_the_fermi_level_per_eV_per_atom_of_its_element": {"Ce 5d": 0.2, "Ce 4f": 1.86, "Nd 5d": 0.27, "N 2p": 0.042}}, "ground_state": {"method": "r²SCAN", "program": "our DFT code", "energy_above_hull_meV_per_atom": 2, "magnetic_order_without_the_4f_moments_of_Nd": "antiferromagnetic", "kind_of_order_is_decided_in_this_method": false}, "notes_on_the_results": {"notes": ["Within 1.5 eV of the Fermi level the density of states, per eV and atom and averaged over about 0.1 eV, is highest (3.49) at +1.10 eV. It stays above half of that from +0.83 to +1.38 eV. Unaveraged, it is under 0.002, as in a gap or a very light band, from about −1.33 to −0.98 eV.", "The remaining notes are on the crystal's structure and ground state.", "The magnetic order is undecided, since the lowest states are too close to rank with confidence."]}, "run_times": {"this_property": ["Our DFT code, r²SCAN single point with density of states (32 atoms, 6×6×6 k-mesh, 11×11×11 k-mesh for the density of states, spin-polarised): 9.5 min on 16 vCPUs (Intel Xeon)."]}}